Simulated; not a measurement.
{"formula": "NaBa3TaO6", "space_group": "R-3c", "property": "electronic permittivity and Born charges", "method": {"name": "HSE06 perturbation theory, with the ions held, on the structure from r²SCAN", "program": "dft", "known_error": "In our tests of HSE06 on 19 crystals without moments, the electronic permittivity was typically 2% from the measured one, and at worst 35% too low."}, "notes": ["The indices and the reflectance, at normal incidence, hold well below the gap and above the vibrations, and the polarisability is by Clausius and Mossotti's relation. A single permittivity is a mean over directions, and the single index and the reflectance follow from the mean electronic permittivity. The principal indices are listed lowest first, and the birefringence is their spread.", "Tensors have x along a and y in the plane of a and b, and a Born tensor is that of the atom at its site's listed position, with a row for each direction of the field.", "The structure's stability wasn't tested in HSE06.", "The values leave out spin–orbit coupling.", "The remaining notes are on the crystal's structure and ground state.", "In a wide-gap oxide of Ti, V, Nb, Ta, Mo or W, the gap in r²SCAN is typically 0 to 15% below the measured edge of absorption, by our tests."], "structure": {"cell": {"a": 10.296, "c": 11.936}, "sites": [["Na", "6a", 0, 0, 0.25], ["Ba", "18e", 0.3513, 0, 0.25], ["Ta", "6b", 0, 0, 0], ["O", "36f", 0.0202, 0.1683, 0.4021]], "relaxed_in": "r²SCAN", "starting_structure": "a calculated one from the Materials Project"}, "values": {"electronic_permittivity": 3.67, "refractive_index": 1.92, "principal_refractive_indices": [1.877, 1.935, 1.935], "birefringence": 0.058, "reflectance_below_the_gap": 0.099, "electronic_polarisability_Å3_per_formula_unit": 20.5, "electronic_permittivity_tensor": [[3.74, 0, 0], [0, 3.74, 0], [0, 0, 3.52]], "born_charges_e": [{"site": "Na", "mean": 1.03, "tensor": [[0.86, 0, 0], [0, 0.86, 0], [0, 0, 1.38]]}, {"site": "Ba", "mean": 2.73, "tensor": [[2.69, 0, 0], [0, 2.96, 0.48], [0, 0.49, 2.55]]}, {"site": "Ta", "mean": 6.14, "tensor": [[6.39, -0.01, 0], [0.01, 6.39, 0], [0, 0, 5.64]]}, {"site": "O", "mean": -2.56, "tensor": [[-2.25, 0.47, -0.45], [0.46, -2.99, 0.93], [-0.4, 0.87, -2.44]]}]}, "ground_state": {"method": "r²SCAN", "program": "dft", "energy_above_hull_meV_per_atom": 0, "magnetic_order": "none"}, "run_times": {"this_property": ["HSE06 single point (22 atoms, 2×2×2 k-mesh): 11 s on 16 vCPUs (AMD EPYC).", "HSE06 DFPT permittivity and Born charges with their ground state (22 atoms, 2×2×2 k-mesh, further k-points of its own for the field's response): 54 s on 16 vCPUs (AMD EPYC).", "Together these used 17 vCPU-minutes."]}}